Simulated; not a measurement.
{"formula": "Ti3VN4", "space_group": "Pm-3m", "property": "altermagnetism and spin splitting", "method": {"name": "r²SCAN", "program": "dft", "known_error": "Its classing of a given order agreed with a second analysis for all 137 antiferromagnets in our tests, so it is as sure as the calculated order and structure."}, "notes": ["In the calculated order, spins are opposed in all of the V–V pairs at 4.22 Å and in none at 5.97 Å. The real crystal's pattern can be another.", "The remaining notes are on the crystal's structure and ground state.", "r²SCAN can give a metal moments that are too large, or that the real one lacks, and can choose the wrong order."], "values": {"is_altermagnet": false, "largest_spin_moment_within_a_sphere_μB": 1.53}, "structure": {"cell": {"a": 4.22}, "sites": [["Ti", "3c", 0, 0.5, 0.5], ["V", "1a", 0, 0, 0], ["N", "1b", 0.5, 0.5, 0.5], ["N", "3d", 0.5, 0, 0]], "relaxed_in": "r²SCAN", "starting_structure": "an ordered model of a disordered alloy, made by putting other elements into a structure from the Materials Project or the Crystallography Open Database and relaxing it with the learned potential PET-OMat"}, "ground_state": {"method": "r²SCAN", "program": "dft", "energy_above_hull_meV_per_atom": 1, "magnetic_order": "antiferromagnetic"}, "notes_on_the_results": {"notes": ["It isn't an altermagnet, since a translation takes one spin's atoms to the other's, which makes the two spins' bands the same at every k-point. None of the orders that were searched is one."]}}